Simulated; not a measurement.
{"formula": "TaO2", "space_group": "Pbca", "property": "lattice thermal conductivity", "of": {"temperature_K": 600}, "method": {"name": "the phonons' Boltzmann equation with three-phonon, four-phonon and isotope scattering but none by electrons, and wave-like tunnelling between branches, on forces from r²SCAN", "program": "The DFT code, phono3py 4.13 and FourPhonon 1.3, with our own scripts for the force constants", "known_error": "In our test of r²SCAN near 300 K on 44 crystals that are bonded in three dimensions, it lay typically 13% above single crystals' measured values and 50% above polycrystals', and one in ten was off by a factor of 2. None of those was a metal or a magnet, or held hydrogen."}, "notes": ["The conductivity is a mean over directions, for the perfect lattice as it is at 0 K, whether or not that survives to this temperature.", "The force constants were fitted to the forces in 58 randomly displaced supercells, without the long-range forces of Born charges, which need a gap.", "In r²SCAN the crystal has no gap, or one of under 0.1 eV. Heat that electrons carry, which is most of a good metal's, is left out, and so is their scattering of phonons. In our test, InAs, InSb and black phosphorus, whose calculated gaps are under 0.1 eV, came within 13% of their measured conductivities. Cu, TiC and θ-TaN came within 15% of the lattice's part in published calculations that have that scattering, but W was 4 times as high. Al was about 2 to 3.5 times as high as published even without it. TiN, HfN, TaC and NbC, which were checked for their high values, were 4 to 9 times as high as published lattice parts.", "The strongest bonds set the cubic forces' share, which says little of a loosely held atom.", "The carriers' medians are weighted by the heat that each mode carries, and that of the free path needn't be the product of the other two. These medians follow whichever modes still carry the heat, so more scattering can raise them.", "Branches are counted from the lowest at each wavevector.", "The phonons' mesh has 245 wavevectors, and a listed mode's share of the heat is that of all its equivalent wavevectors together. The modes nearest Γ also stand for the longer waves that the mesh misses, so their shares, and those of the lowest frequencies, depend on the mesh.", "Tunnelling between branches is in the conductivity, and is left out of the shares of the heat and of the medians.", "The grains' walls are taken to scatter every phonon. The values by axis within one grain have the bulk crystal's tunnelling.", "The heat capacity and the diffusivity too are the vibrations' alone.", "The supercells' electrons are smeared by 0.2 eV, which weakens any anomaly that comes from the Fermi surface.", "Wavevectors q are in the reciprocal axes of the conventional cell.", "The values leave out spin–orbit coupling."], "caution": "The crystal's structure or ground state is in some doubt; see the notes after the results.", "structure": {"cell": {"a": 5.293, "b": 9.224, "c": 5.696}, "sites": [["Ta", "8c", 0.0934, 0.1207, 0.111], ["O", "8c", 0.0707, 0.7417, 0.1083], ["O", "8c", 0.2543, 0.5027, 0.3606]], "relaxed_in": "r²SCAN", "starting_structure": "a guess, made by putting other elements into another crystal's structure, and relaxing or resizing it with learned potentials"}, "values": {"conductivity_W_per_m_K": 5.1, "conductivity_by_axis_W_per_m_K": {"a": 5.0, "b": 4.9, "c": 5.2}, "isotopically_pure_conductivity_W_per_m_K": 5.1, "conductivity_in_100_nm_grains_W_per_m_K": 3.8, "conductivity_by_axis_within_one_100_nm_grain_W_per_m_K": {"a": 3.7, "b": 3.8, "c": 4.0}, "frequency_below_which_heat_is_carried_in_100_nm_grains_cm-1": {"50%": 82, "90%": 304}, "percent_of_heat_by_the_lowest_three_branches_in_100_nm_grains": 54, "lattice_thermal_diffusivity_mm2_per_s": 1.5, "isochoric_heat_capacity_MJ_per_m3_K": 3.31, "heat_carriers": {"median_free_path_nm": 23, "median_speed_km_per_s": 2.7, "median_lifetime_ps": 7.3, "percent_of_heat_capacity_that_carries_half_the_heat": 0.92}, "frequency_below_which_heat_is_carried_cm-1": {"50%": 67, "90%": 248}, "percent_of_heat_by_frequency_cm-1": {"0 to 50": 36, "50 to 100": 36, "100 to 150": 11, "150 to 200": 4, "200 to 250": 2, "250 to 300": 2, "300 to 350": 3, "over 350": 4}, "percent_of_heat_by_branch": {"1": 25, "2": 15, "3": 25, "4": 4, "5": 3, "6": 2, "7 to 72": 26}, "modes_that_carry_the_most_heat": [{"branch": 3, "at": "q = (1/7, 0, 0)", "equivalent_wavevectors": 2, "frequency_cm-1": 47, "speed_km_per_s": 5.0, "lifetime_ps": 34, "percent_of_heat": 4.8}, {"branch": 3, "at": "q = (0, 1/5, 0)", "equivalent_wavevectors": 2, "frequency_cm-1": 38, "speed_km_per_s": 5.1, "lifetime_ps": 35, "percent_of_heat": 3.8}, {"branch": 3, "at": "q = (0, 0, 1/7)", "equivalent_wavevectors": 2, "frequency_cm-1": 49, "speed_km_per_s": 5.4, "lifetime_ps": 25, "percent_of_heat": 3.6}, {"branch": 1, "at": "q = (0, 1/5, 1/7)", "equivalent_wavevectors": 4, "frequency_cm-1": 31, "speed_km_per_s": 2.7, "lifetime_ps": 51, "percent_of_heat": 3.1}, {"branch": 1, "at": "q = (1/7, 1/5, 1/7)", "equivalent_wavevectors": 8, "frequency_cm-1": 39, "speed_km_per_s": 3.3, "lifetime_ps": 15, "percent_of_heat": 2.5}, {"branch": 3, "at": "q = (1/7, 0, 1/7)", "equivalent_wavevectors": 4, "frequency_cm-1": 66, "speed_km_per_s": 5.1, "lifetime_ps": 10, "percent_of_heat": 2.4}, {"branch": 1, "at": "q = (1/7, 0, 1/7)", "equivalent_wavevectors": 4, "frequency_cm-1": 36, "speed_km_per_s": 2.8, "lifetime_ps": 30, "percent_of_heat": 2.1}, {"branch": 3, "at": "q = (1/7, 1/5, 1/7)", "equivalent_wavevectors": 8, "frequency_cm-1": 83, "speed_km_per_s": 5.1, "lifetime_ps": 5.2, "percent_of_heat": 2.1}], "heat_capacity_weighted_anharmonic_linewidth_percent_of_frequency": 3.4, "cubic_forces_at_classical_thermal_displacements_percent_of_harmonic": 22, "four_phonon_percent_of_heat_carrying_phonons_scattering": 5, "tunnelling_percent_of_conductivity": 10}, "ground_state": {"method": "r²SCAN", "program": "dft", "energy_above_hull_meV_per_atom": 50, "magnetic_order": "none"}, "notes_on_the_results": {"notes": ["The conductivity would be 5% higher without four-phonon scattering, and unchanged in the relaxation-time approximation.", "Our own correction for the longest sound waves, which phono3py's mesh samples poorly, gives 14% of the conductivity.", "Tunnelling isn't calculated again for the mean values without four-phonon scattering, with one isotope of each element and in grains, but is held at 0.50 W/(m K).", "By the fitted force constants, the lowest optical mode at Γ is 99 cm⁻¹, with 94% of its kinetic energy on Ta; and the lowest mode of the waves that double the cell, at q = (0, 1/2, 0), is 65 cm⁻¹, moving the atoms mostly along a, with 87% of its kinetic energy on Ta and 13% on O.", "A separate calculation of its harmonic spectrum, by frozen waves, found no imaginary mode at its own wavevectors.", "The remaining notes are on the crystal's structure and ground state.", "Another structure of this formula, in space group I4_1/a, lies 11 meV per atom below the crystal.", "The ground state's bands, in r²SCAN, touch or overlap only slightly, and that functional can close a real gap.", "Spin–orbit coupling takes the ground state's density of states at the Fermi level from 0.05 to 0.01 per eV per atom."]}, "run_times": {"this_property": ["Drawing of randomly displaced supercells: 2 s on 4 vCPUs (AMD EPYC).", "r²SCAN single point, 62 runs: from 30 s (72 atoms, 24 k-points) to 3.5 min (120 atoms, 48 k-points) on 16 vCPUs (AMD EPYC), summing to 78 min.", "phono3py and FourPhonon, phonon Boltzmann transport with three-phonon scattering and randomly sampled four-phonon processes, after a fit of force constants to given forces (24 atoms, 245 three-phonon q-points): 4.2 min on 16 vCPUs (AMD EPYC).", "Together these used 22 vCPU-hours."]}}